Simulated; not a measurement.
{"formula": "NdOs2B2", "space_group": "Fddd", "property": "relaxed structure and formation energy", "method": {"name": "r²SCAN", "program": "our DFT code", "known_error": "On compounds of trivalent lanthanides with 4f in the core in our tests, it missed measured volumes by 1.5% and five formation enthalpies by 0.1 eV per atom on average. Its competing phases and elements may have used one too. Put on one zero, their energies agreed within 0.13 meV per atom in nine of ten, but about one magnetic run in fifty ended in another state."}, "notes": ["A learned potential took the relaxation's first steps, and DFT finished it. No distortion of lower symmetry was looked for, except any that an order of spins or orbitals brings, so the crystal may be unstable against one.", "The values with spin–orbit coupling rest on a further run, with no atom moved. All the others leave it out. The coupling's change in the states at the Fermi level is from a coarse mesh of k-points, which in our tests left it up to 0.06 per eV per atom off.", "The hull is built from a list of measured and predicted phases of these elements, in the same method. Most of those were relaxed by a learned potential and then loosely by DFT, which in a few left the potential's cell as it was.", "The states at the Fermi level are averaged over about 0.1 eV.", "The formation energy is relative to double hcp Nd, hcp Os and α-rhombohedral B.", "Our list of phases has no other structure of this formula, so none was compared.", "Nd is calculated as trivalent, with its 4f electrons held in the core, so their moment and levels are left out. Its PAW file is pslibrary's, regenerated with an added f projector that was set by agreement with VASP.", "Holding 4f in the core leaves false steps in formation energy from one lanthanide to the next. The energy above the hull mostly cancels these steps. A frozen 4f shell overstates the lanthanides' contraction. In our r²SCAN tests against measured cells, insulators' volumes were typically 2% too large with Pr or Nd and 1 to 2% too small with Dy to Tm, against 0.5% too large with Y, La or Lu.", "Its values with spin–orbit coupling are our DFT code's without it, plus the changes that VASP finds in r²SCAN, since our DFT code can't add it with our PAW files that hold 4f electrons in the core."], "structure": {"origin_choice": 2, "cell": {"a": 6.608, "b": 9.118, "c": 10.009}, "sites": [["Nd", "8a", 0.125, 0.125, 0.125], ["Os", "16g", 0.125, 0.125, 0.4882], ["B", "16f", 0.125, 0.4399, 0.125]], "relaxed_in": "r²SCAN", "before_relaxation": {"source": "a calculated one from the Materials Project", "space_group": "Fddd", "origin_choice": 2, "cell": {"a": 6.613, "b": 9.114, "c": 10.033}, "sites": [["Nd", "8a", 0.125, 0.125, 0.125], ["Os", "16g", 0.125, 0.125, 0.488], ["B", "16f", 0.125, 0.44, 0.125]]}}, "values": {"formation_energy_eV_per_atom": -0.506, "energy_above_hull_meV_per_atom": 0, "band_gap_eV": 0.0, "states_at_fermi_level_per_eV_per_atom": 0.34, "unenhanced_sommerfeld_coefficient_mJ_per_K2_per_mol_of_atoms": 0.81, "density_g_per_cm3": 12.03, "volume_Å3_per_atom": 15.08, "magnetic_order_without_4f_moments": "none", "formation_energy_with_spin_orbit_eV_per_atom": -0.506, "band_gap_with_spin_orbit_eV": 0.0, "states_at_fermi_level_with_spin_orbit_per_eV_per_atom": 0.35, "dimensions_of_bonding": 3, "is_polar": false, "nearest_neighbours_Å": {"Os–B": 2.09, "Nd–B": 2.87}, "neighbours": {"Nd": "6 B (2 at 2.87 and 4 at 3.06 Å), 4 Os at 3.03 Å and 4 Nd at 3.77 Å [4 more B at 3.71 Å]", "Os": "4 B (2 at 2.09 and 2 at 2.17 Å), 3 Os (1 at 2.74 and 2 at 2.82 Å) and 2 Nd at 3.03 Å [OsB₄ tetrahedron, angles 97 to 124°]", "B": "4 Os (2 at 2.09 and 2 at 2.17 Å) and 3 Nd (1 at 2.87 and 2 at 3.06 Å)"}, "lowest_mixture_of_other_formulas": [{"formula": "Nd2Os3B5", "space_group": "C2", "share_of_atoms": 0.8, "formation_energy_eV_per_atom": -0.549, "structure_is_from": "OQMD"}, {"formula": "NdOs2", "space_group": "P6_3/mmc", "share_of_atoms": 0.12, "formation_energy_eV_per_atom": -0.126, "structure_is_from": "the Materials Project"}, {"formula": "Os", "share_of_atoms": 0.08}], "energy_above_that_mixture_meV_per_atom": -52}, "notes_on_the_results": {"notes": ["The relaxed crystal is itself among the listed phases, one from the Materials Project, and the Materials Project or the COD lists a sample in its space group.", "No lower state came from starting with parallel spins."]}, "run_times": {"relaxation_and_ground_state": ["The learned potential PET-OMat, first guess at the structure, which DFT may not use (10 atoms): 12 s on 4 vCPUs (Intel Xeon).", "Our DFT code, r²SCAN single point, 5 runs (10 atoms): from 10 s (4×4×4 k-mesh, spin-polarised) to 23 s (576 k-points) on 4 vCPUs (AMD EPYC), summing to 75 s.", "Our DFT code, r²SCAN relaxation (10 atoms, 256 k-points, 5 steps): 11 s on 16 vCPUs (AMD EPYC).", "Our DFT code, r²SCAN single point with band energies (10 atoms, 288 k-points, bands at 254 k-points): 12 s on 16 vCPUs (AMD EPYC)."]}}